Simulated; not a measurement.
{"formula": "Ti4W2C3P3", "space_group": "C2/c", "property": "electric field gradients and quadrupole couplings", "method": {"name": "r²SCAN", "program": "dft", "known_error": "In our tests on 74 crystals, 83 quadrupole couplings of various elements lay typically 10% from the measured ones, and within 25% four times in five, though small ones can be far off."}, "notes": ["The gradients are for atoms at rest. Vzz is the tensor's principal value of largest size. A coupling is the size of eQVzz/h, for the isotope's tabulated quadrupole moment Q (Stone, IAEA, INDC(NDS)-0833, 2021). A site's number counts its element's sites in the structure's order.", "Spin–orbit coupling is left out, which can move the gradients at and beside W. In our tests it moved some heavy elements' by next to nothing, and Bi's in Bi₂Se₃ by over half.", "We haven't compared a gradient at W with measurement, so the known error doesn't cover it."], "caution": "Some of these results are doubtful; see the notes after them.", "structure": {"cell": {"a": 9.584, "b": 5.55, "c": 11.701, "beta": 105.86}, "sites": [["Ti", "8f", 0.1172, 0.0807, 0.102], ["Ti", "8f", 0.2146, 0.085, 0.398], ["W", "8f", 0.0539, 0.4144, 0.905], ["C", "4c", 0.25, 0.25, 0], ["C", "8f", 0.0845, 0.2462, 0.4999], ["P", "4e", 0, 0.9152, 0.25], ["P", "8f", 0.1662, 0.4172, 0.2504]], "relaxed_in": "r²SCAN", "starting_structure": "a calculated one from the Open Quantum Materials Database"}, "values": {"sites": {"Ti1": {"Vzz_1e21_V_per_m2": -1.0, "asymmetry": 0.95, "Vzz_axis": "at 68° to its shortest bond (to C)", "isotope": "49Ti", "quadrupole_coupling_size_MHz": 5.99, "highest_NQR_line_MHz": 1.16}, "Ti2": {"Vzz_1e21_V_per_m2": -0.92, "asymmetry": 0.73, "Vzz_axis": "at 62° to its shortest bond (to C)", "isotope": "49Ti", "quadrupole_coupling_size_MHz": 5.47, "highest_NQR_line_MHz": 1.11}, "W": {"Vzz_1e21_V_per_m2": 5.46, "asymmetry": 0.67}, "C1": {"Vzz_1e21_V_per_m2": -0.66, "asymmetry": 0.77}, "C2": {"Vzz_1e21_V_per_m2": 0.43, "asymmetry": 0.48}, "P1": {"Vzz_1e21_V_per_m2": 2.43, "asymmetry": 0.63}, "P2": {"Vzz_1e21_V_per_m2": 2.36, "asymmetry": 0.57}}}, "ground_state": {"method": "r²SCAN", "program": "dft", "energy_above_hull_meV_per_atom": 0, "magnetic_order": "none"}, "notes_on_the_results": {"notes": ["At W, C1, C2, P1 and P2, a coarser mesh of k-points may change the gradient by up to a quarter, or by 0.04 × 10²¹ V/m² where it is small.", "Where the asymmetry is near 1, Vzz's sign and axis say little."]}, "run_times": {"this_property": ["r²SCAN single point with electric field gradients, 2 runs (24 atoms): 20 s (288 k-points) and 40 s (720 k-points) on 16 vCPUs (AMD EPYC)."]}}